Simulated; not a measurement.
{"formula": "SnSe", "space_group": "Pnma", "property": "point defect", "of": {"defect": "Se on Sn's site"}, "method": {"name": "r²SCAN+rVV10 supercell at one k-point, searched from several starting structures in PBEsol, corrected for its size, and set against HSE06's band edges, with the energies of the states that are stable or nearly so from a larger supercell of 96 atoms", "program": "VASP 6.6.1, with our DFT code for the band edges and the permittivity, and pydefect 0.10.1 for the correction", "known_error": "This sort of defect wasn't checked systematically, but donors' levels deeper than 0.1 eV were 0.4 eV from measured ones on average, and anion vacancies' 0.6 eV; formation energies were 0.5 eV off for Schottky and Frenkel pairs, nearly all in halides, and a like calculation of neutral oxygen vacancies was 0.8 eV off; those tests had no larger supercell."}, "notes": ["Charges from +2 to −2 were calculated, in a supercell of 48 atoms whose images lie 10.0 Å apart. There, at one mean-value k-point, away from Γ, VASP relaxed 21 defect structures with PBEsol, and then, with r²SCAN+rVV10, the best at each charge that the defect held. A relaxation stops, often at its first step in the second functional, once it is predicted to gain under 4 meV more in the first or 8 meV in the second, and that gain is counted. One that runs out of steps may have up to 50 meV left. The size correction (after Kumagai and Oba) uses a static permittivity of 26 to 37 by axis."], "caution": "Some of these results are doubtful; see the notes after them.", "structure": {"cell": {"a": 11.528, "b": 4.121, "c": 4.577}, "sites": [["Sn", "4c", 0.1179, 0.25, 0.1162], ["Se", "4c", 0.3536, 0.25, 0.0145]], "relaxed_in": "r²SCAN+rVV10", "starting_structure": "a calculated one from the Materials Project"}, "values": {"host_band_gap_eV": 1.04, "stable_charges": [0, -2], "further_charges_may_be_stable": true, "transition_levels": [{"charges": "0/-2", "above_valence_band_eV": 0.67, "below_conduction_band_eV": 0.38}], "formation_energy_with_fermi_level_at_valence_band_top_eV": {"+2": 2.0, "0": 1.74, "-1": 2.52, "-2": 3.07}, "formation_energy_with_fermi_level_in_mid_gap_eV": 1.74, "growth_for_these_energies": {"favours_the_defect": "most", "chemical_potentials_from_elements_at_0_K_eV": {"Se": -0.37, "Sn": -0.58}, "in_equilibrium_with": ["solid SnSe₂ from the Materials Project"]}, "opposite_growth": {"chemical_potentials_from_elements_at_0_K_eV": {"Se": -0.96, "Sn": 0.0}, "in_equilibrium_with": ["elemental Sn"], "adds_to_formation_energy_eV": 1.17}, "capture_of_a_carrier": {"charge_before": -2, "captures": "hole", "zero_phonon_line_eV": 0.56, "relaxation_energy_eV": 0.12, "mean_phonon_energy_meV": null, "huang_rhys_factor": null, "classical_barrier_to_nonradiative_capture_eV": null, "emission_peak_if_radiative_eV": 0.44, "emission_width_at_300_K_eV": 0.18}}, "ground_state": {"method": "r²SCAN+rVV10", "program": "our DFT code", "energy_above_hull_meV_per_atom": 0, "magnetic_order": "none"}, "notes_on_the_results": {"notes": ["Aligned by the mean electrostatic potential, HSE06's valence-band top lies 0.12 eV below r²SCAN+rVV10's, and its conduction-band bottom 0.06 eV above r²SCAN+rVV10's, whose gap is 0.87 eV with the supercell's settings. These values leave out spin–orbit coupling, which narrows the ground state's gap by 0.03 eV. Unless it is said below, a deep level stays put while those edges move, so its depth changes by that edge's shift.", "With r²SCAN+rVV10, VASP also relaxed the states that are stable or nearly so in a larger supercell, of 96 atoms whose images lie 14.7 Å apart, and corrected them likewise. That changed their energies by +0.32 eV at +2, +0.02 eV at +1, +0.11 eV at 0, +0.17 eV at −1 and +0.18 eV at −2. The results include those changes, while the structures, the relaxation that follows a capture and any other state's energy are the first cell's. Counting from the valence-band top, the first cell alone gave (0/−2) at 0.63 eV. A still larger cell might move the formation energy by up to as much again, either way.", "The level (0/−2) takes more than one electron at once (negative U), and there the charge −1 lies 0.11 eV higher. No positive state was found to be stable in the gap (though the crossing (+2/0) lies only 0.13 eV inside the valence band).", "At a charge of 0, it has 2 Se at 2.39 Å, where Sn had 3 Se at 2.77 Å, and lies 0.8 Å off the site. At a charge of −2, it has 1 Se at 2.35 Å and 2 Sn at 2.83 Å, where Sn had 3 Se at 2.77 Å, and lies 1.7 Å off the site.", "At a charge of +2 it or the atoms near it can rearrange, but the best such structure that was found misses being stable by 0.26 eV where it comes nearest: it has 3 Se at 2.40 to 2.55 Å, where Sn had 3 Se at 2.77 Å, and lies 0.7 Å off the site.", "At a charge of −2 the defect can capture a hole from the valence-band top, which frees 0.56 eV. The atoms then rearrange, by 26.7 amu^½ Å in mass-weighted distance, and give 0.12 eV to phonons, so the emission peaks at 0.44 eV. Of that relaxation, 0.05 eV is the correction for the cell's size, mostly for the ions' polarisation beyond it. The motion and its forces are only those within the cell. An atom moves by 1.5 Å or more, so that distance is too long if a like site lies nearer. They relax too little within the cell for the phonons' energy to be told from noise, but by a classical estimate the band is 0.18 eV wide at half its height at 300 K. As it came, that energy is 18 meV, for a Huang–Rhys factor of 6.7, which is only for information. The two states' parabolas cross 0.41 eV up, which is the classical barrier to capture without light. Any error in HSE06's gap passes into these energies. This capture is at the level (−1/−2), 0.56 eV above the valence-band top and 0.49 eV below the conduction-band bottom. That isn't among the levels above, since the state at a charge of −1 misses being stable by 0.11 eV where it comes nearest. In that state, with one unpaired electron and 58% of the atoms' spin on two Se, it has 2 Se at 2.39 to 2.84 Å, where Sn had 3 Se at 2.77 Å, and lies 1.0 Å off the site. One pair of parabolas doesn't describe so long a move, so the phonons' energy, the Huang–Rhys factor and the barrier can't be trusted. With so little relaxation the barrier can't be told from noise either. In our tests in GaN, this method's emission peaks were 0.15 to 0.9 eV too low.", "Not every starting structure settled in the search for a distortion that traps an electron at a charge of +2, so a lower state at a charge of +1 may have been missed.", "These further numbers aren't settled. A state at a charge of +1 isn't counted, since a carrier is too loosely held for this method to be trusted on its energy. If it is counted, then by r²SCAN+rVV10's own states, at +2, +1, 0, −1 and −2, (+1/0) lies 0.01 eV above the valence-band top. A carrier in a wide orbital is counted from its band edge there, and moves with it from r²SCAN to HSE06. The energy of so spread a hole depends on the cell. At its one k-point, the perfect crystal's highest filled level lies 0.09 eV below the valence-band top.", "Places off the site weren't searched at a charge of +2, and so small an ion may lie lower at one. Only the nearest neighbours are listed, so longer bonds may be left out.", "The remaining notes are on the crystal's structure and ground state.", "At its size, the gap in r²SCAN+rVV10 is typically 20 to 40% too narrow, by our tests, and can be under half the real one."]}, "run_times": {"this_property": ["Our DFT code, r²SCAN single point, 2 runs (8 atoms): 13 s (192 k-points) and 19 s (48 k-points) on 4 vCPUs.", "Our DFT code, r²SCAN single point with band energies, 4 runs (8 atoms): from 7 s (96 k-points, bands at 4 k-points) to 11 s (48 k-points, bands at 50 k-points) on 4 vCPUs, summing to 35 s.", "Our DFT code, HSE06 single point with band energies (8 atoms, 72 k-points, bands at 7 k-points): 93 s on 16 vCPUs (AMD EPYC).", "Our DFT code, r²SCAN DFPT Γ-point phonons, permittivity and Born charges with their ground state (8 atoms, 100 k-points, 440-point k-mesh for the density and further k-points of its own for the field's response): 1.7 min on 16 vCPUs (AMD EPYC).", "pydefect, finite-size charge corrections, 23 runs: 2 to 3 s each on 4 vCPUs, summing to 50 s.", "Its runs, timed or not, include those on the perfect crystal, and any on an element, but not those behind its hull of competing phases."]}}